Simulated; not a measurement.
{"formula": "Sr2MgBiSb", "space_group": "Cmc2_1", "property": "lattice thermal conductivity", "of": {"temperature_K": 600}, "method": {"name": "the phonons' Boltzmann equation with three-phonon, four-phonon and isotope scattering, and wave-like tunnelling between branches, on forces from r²SCAN+rVV10", "program": "The DFT code, phono3py 4.13 and FourPhonon 1.3, with our own scripts for the force constants", "known_error": "In our test of r²SCAN near 300 K on 7 crystals with such strongly damped phonons, it was typically a factor of 1.4 from the measured value, and mostly too low."}, "notes": ["Sr and Mg are ordered here on sites with like surroundings, over which a real sample may mix them at random. The conductivity is the ordered model's. Scattering by disorder is left out, so the disordered alloy's may be several times lower, above all where it mixes unlike masses.", "The conductivity is a mean over directions, for the perfect lattice as it is at 0 K, whether or not that survives to this temperature.", "The force constants were fitted to the forces in 142 randomly displaced supercells, with Born charges found by perturbation theory with r²SCAN.", "The strongest bonds set the cubic forces' share, which says little of a loosely held atom.", "The carriers' medians are weighted by the heat that each mode carries, and that of the free path needn't be the product of the other two. These medians follow whichever modes still carry the heat, so more scattering can raise them.", "Branches are counted from the lowest at each wavevector.", "The phonons' mesh has 810 wavevectors, and a listed mode's share of the heat is that of all its equivalent wavevectors together. The modes nearest Γ also stand for the longer waves that the mesh misses, so their shares, and those of the lowest frequencies, depend on the mesh. The four-phonon rates are sampled at random, so the lifetime and share of a mode that is scattered mostly that way can be far off.", "Tunnelling between branches is in the conductivity, and is left out of the shares of the heat and of the medians.", "An element's sites are numbered in the order in which the structure lists them.", "Wavevectors q are in the reciprocal axes of the conventional cell. After ≡ comes the shortest equivalent one.", "The vibrations are calculated without spin–orbit coupling, which can shift them with such heavy atoms.", "The remaining notes are on the crystal's structure and ground state.", "Without spin–orbit coupling, the gap in r²SCAN+rVV10 of a compound of Pb, Bi or Po can be far wider than the real one, as it is in PbTe and Bi₂Te₃.", "With spin–orbit coupling a gap in r²SCAN+rVV10 is usually too narrow, so it needn't be nearer the real one than the gap without."], "caution": "Some of these results are doubtful; see the notes after them.", "structure": {"cell": {"a": 4.822, "b": 18.128, "c": 7.845}, "sites": [["Sr", "4a", 0, 0.0262, 0], ["Sr", "4a", 0, 0.1993, 0.3149], ["Mg", "4a", 0, 0.4051, 0.1557], ["Bi", "4a", 0, 0.173, 0.7501], ["Sb", "4a", 0, 0.4371, 0.7875]], "relaxed_in": "r²SCAN+rVV10", "starting_structure": "a calculated one from the Open Quantum Materials Database"}, "values": {"conductivity_W_per_m_K": 0.81, "conductivity_by_axis_W_per_m_K": {"a": 1.1, "b": 0.62, "c": 0.73}, "isotopically_pure_conductivity_W_per_m_K": 0.81, "conductivity_in_100_nm_grains_W_per_m_K": 0.67, "conductivity_by_axis_within_one_100_nm_grain_W_per_m_K": {"a": 0.88, "b": 0.5, "c": 0.62}, "frequency_below_which_heat_is_carried_in_100_nm_grains_cm-1": {"50%": 36, "90%": 88}, "percent_of_heat_by_the_lowest_three_branches_in_100_nm_grains": 62, "lattice_thermal_diffusivity_mm2_per_s": 0.68, "isochoric_heat_capacity_MJ_per_m3_K": 1.2, "heat_carriers": {"median_free_path_nm": 10, "median_speed_km_per_s": 1.6, "median_lifetime_ps": 5.7, "percent_of_heat_capacity_that_carries_half_the_heat": 1.1}, "frequency_below_which_heat_is_carried_cm-1": {"50%": 31, "90%": 79}, "percent_of_heat_by_frequency_cm-1": {"0 to 20": 28, "20 to 40": 35, "40 to 60": 18, "60 to 80": 10, "80 to 100": 4, "100 to 120": 2, "over 120": 4}, "percent_of_heat_by_branch": {"1": 24, "2": 20, "3": 26, "4": 7, "5": 5, "6": 4, "7 to 30": 16}, "modes_that_carry_the_most_heat": [{"branch": 3, "at": "q = (1/15, 0, 0)", "equivalent_wavevectors": 2, "frequency_cm-1": 18, "speed_km_per_s": 3.8, "lifetime_ps": 48, "percent_of_heat": 4.6}, {"branch": 2, "at": "q = (1/15, 1/3, 1/9)", "equivalent_wavevectors": 8, "frequency_cm-1": 18, "speed_km_per_s": 1.9, "lifetime_ps": 26, "percent_of_heat": 2.4}, {"branch": 1, "at": "q = (1/15, 0, 1/9)", "equivalent_wavevectors": 4, "frequency_cm-1": 11, "speed_km_per_s": 1.5, "lifetime_ps": 77, "percent_of_heat": 2.2}, {"branch": 3, "at": "q = (0, 1/3, 0)", "equivalent_wavevectors": 2, "frequency_cm-1": 21, "speed_km_per_s": 3.2, "lifetime_ps": 21, "percent_of_heat": 2.2}, {"branch": 3, "at": "q = (0, 1/3, 1/9)", "equivalent_wavevectors": 4, "frequency_cm-1": 24, "speed_km_per_s": 3.0, "lifetime_ps": 16, "percent_of_heat": 2.1}, {"branch": 3, "at": "q = (0, 0, 1/9)", "equivalent_wavevectors": 2, "frequency_cm-1": 12, "speed_km_per_s": 2.4, "lifetime_ps": 53, "percent_of_heat": 2.1}, {"branch": 3, "at": "q = (1/15, 0, 1/9)", "equivalent_wavevectors": 4, "frequency_cm-1": 24, "speed_km_per_s": 3.5, "lifetime_ps": 13, "percent_of_heat": 2.0}, {"branch": 2, "at": "q = (1/15, 1/3, 0)", "equivalent_wavevectors": 4, "frequency_cm-1": 15, "speed_km_per_s": 1.9, "lifetime_ps": 32, "percent_of_heat": 1.7}], "heat_capacity_weighted_anharmonic_linewidth_percent_of_frequency": 4.3, "cubic_forces_at_classical_thermal_displacements_percent_of_harmonic": 26, "four_phonon_percent_of_heat_carrying_phonons_scattering": 17, "tunnelling_percent_of_conductivity": 14}, "ground_state": {"method": "r²SCAN+rVV10", "program": "dft", "energy_above_hull_meV_per_atom": 0, "magnetic_order": "none"}, "notes_on_the_results": {"notes": ["The conductivity would be 21% higher without four-phonon scattering, and 1% lower in the relaxation-time approximation.", "Our own correction for the longest sound waves, which phono3py's mesh samples poorly, gives 11% of the conductivity.", "The grains' walls are taken to scatter every phonon. The conductivity in grains includes 0.11 W/(m K) of tunnelling, which was calculated again with the walls' scattering added to the modes' widths. The values by axis within one grain include tunnelling.", "Tunnelling isn't calculated again for the mean values without four-phonon scattering and with one isotope of each element, but is held at 0.11 W/(m K).", "By the fitted force constants, the lowest optical mode at Γ is 50 cm⁻¹, moving the atoms mostly along c, with 80% of its kinetic energy on Bi and 16% on Sr (13% on Sr2); and the lowest mode of the waves that double the cell, at q = (1, 0, 1/2) ≡ (0, 1, 1/2), is 18 cm⁻¹, moving the atoms mostly along c, with 52% of its kinetic energy on Bi and 38% on Sr (29% on Sr2). Under 40 cm⁻¹ the fit can be off by tens of cm⁻¹, and can hide a weak instability. A mode can be low because its atoms are heavy, so these shares needn't show which atom is held most loosely.", "At 600 K its phonons are strongly damped. Heat then also shifts their frequencies, which is left out, and can change the value by a third or more.", "A separate calculation of its harmonic spectrum, by frozen waves, found no imaginary mode at its own wavevectors."]}, "run_times": {"this_property": ["Drawing of randomly displaced supercells: 1 s on 4 vCPUs (AMD EPYC).", "r²SCAN+rVV10 single point, 146 runs: from 7 s (40 atoms, 4 k-points) to 78 s (50 atoms, 2×2×2 k-mesh) on 16 vCPUs, summing to 37 min.", "r²SCAN DFPT permittivity and Born charges with their ground state (10 atoms, 80 k-points, 270-point k-mesh for the density and further k-points of its own for the field's response): 85 s on 16 vCPUs (AMD EPYC).", "phono3py and FourPhonon, phonon Boltzmann transport with three-phonon scattering and randomly sampled four-phonon processes, after a fit of force constants to given forces (10 atoms, 810 three-phonon q-points): 2.8 min on 16 vCPUs (AMD EPYC).", "Together these used 11 vCPU-hours."]}}